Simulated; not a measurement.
{"formula": "LaGaAl2", "space_group": "Amm2", "property": "Bader charges", "method": {"name": "r²SCAN, with Bader's analysis of the density", "program": "our DFT code", "known_error": "In our tests on over 100 crystals, our DFT code's and VASP's mean charges of an element differed by 0.01 e in the median, and by about 0.3 e at most, in perchlorates, where our DFT code's match a calculation with all the electrons."}, "notes": ["Sites are numbered by element in the order of the structure's list, and are given only where an element's atoms differ by 0.05 e or more.", "A Bader charge is not an oxidation state: in a salt it's usually smaller, and in an alloy it also counts how the atoms share the space.", "Our own script averages the atoms' charges, and gives any maximum of the density on a bond between two like atoms of a non-metal or metalloid to those atoms.", "Electrons between the atoms, as in an electride, count as an atom's unless the density has a maximum there."], "structure": {"cell": {"a": 4.53, "b": 6.713, "c": 11.63}, "sites": [["La", "2a", 0, 0, 0], ["La", "2b", 0.5, 0, 0.3338], ["Ga", "4d", 0, 0.2064, 0.737], ["Al", "2a", 0, 0, 0.5353], ["Al", "2b", 0.5, 0, 0.801], ["Al", "4e", 0.5, 0.2053, 0.5981]], "relaxed_in": "r²SCAN", "starting_structure": "a calculated one from the Open Quantum Materials Database"}, "values": {"mean_charges_e": {"La": 1.3, "Ga": -1.01, "Al": -0.14}, "charges_of_unlike_sites_e": {"La1": 1.27, "La2": 1.33, "Al1": -0.21, "Al2": 0.02, "Al3": -0.19}, "mean_basin_volumes_Å3": {"La": 24.0, "Ga": 24.1, "Al": 20.2}}, "ground_state": {"method": "r²SCAN", "program": "our DFT code", "energy_above_hull_meV_per_atom": 29, "magnetic_order": "none"}, "run_times": {"this_property": ["Our DFT code, r²SCAN single point with Bader charges (8 atoms, 480 k-points): 26 s on 4 vCPUs (AMD EPYC)."]}}